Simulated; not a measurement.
{"formula": "InSn2Bi", "space_group": "Fm-3m", "property": "Mössbauer parameters", "of": {"nucleus": "119Sn"}, "method": {"name": "r²SCAN+rVV10", "program": "dft", "known_error": "In our tests its isomer shifts missed 27 measured ones by 0.12 mm/s on average, and its splittings were typically a quarter off, and too large for tin(II)."}, "notes": ["The parameters are for atoms at rest. Velocities are for the γ ray of 23.87 keV.", "The isomer shift is against CaSnO₃ or SnO₂, from the density at the nucleus by a straight line that is fitted to the measured shifts of 27 sites. How well it ranks similar crystals hasn't been tested.", "The values leave out spin–orbit coupling."], "structure": {"cell": {"a": 7.627}, "sites": [["In", "4a", 0, 0, 0], ["Sn", "8c", 0.25, 0.25, 0.25], ["Bi", "4b", 0.5, 0.5, 0.5]], "relaxed_in": "r²SCAN+rVV10", "starting_structure": "a calculated one from the Alexandria database"}, "values": {"sites": {"Sn": {"isomer_shift_mm_per_s": 2.92, "quadrupole_splitting_mm_per_s": 0}}}, "ground_state": {"method": "r²SCAN+rVV10", "program": "dft", "energy_above_hull_meV_per_atom": 182, "magnetic_order": "none"}, "notes_on_the_results": {"notes": ["By Löwdin's projections, Sn's valence shell holds 1.68 s and 2.28 p electrons. These counts move charge from anions to cations, so they compare only between sites with like neighbours, and to about 0.03 electron. In a few test crystals an s electron was worth about +3.6 mm/s of shift, and a p electron −0.4."]}, "run_times": {"this_property": ["r²SCAN+rVV10 single point with electric field gradients (4 atoms, 21×21×21 k-mesh): 10 s on 16 vCPUs (Intel Xeon).", "r²SCAN+rVV10 single point with electric field gradients (4 atoms, 15×15×15 k-mesh): 25 s on 4 vCPUs (Intel Xeon).", "r²SCAN+rVV10 single point (4 atoms, 2,000 k-points): 18 s on 4 vCPUs (Intel Xeon).", "Together these used 5.5 vCPU-minutes."]}}